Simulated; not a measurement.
{"formula": "Sc2Pt2Zn3", "space_group": "C2/m", "property": "Bader charges", "method": {"name": "r²SCAN, with Bader's analysis of the density", "program": "our DFT code", "known_error": "In our tests on over 100 crystals, our DFT code's and VASP's mean charges of an element differed by 0.01 e in the median, and by about 0.3 e at most, in perchlorates, where our DFT code's match a calculation with all the electrons."}, "notes": ["Sites are numbered by element in the order of the structure's list, and are given only where an element's atoms differ by 0.05 e or more.", "A Bader charge is not an oxidation state: in a salt it's usually smaller, and in an alloy it also counts how the atoms share the space.", "Our own script averages the atoms' charges, and gives any maximum of the density on a bond between two like atoms of a non-metal or metalloid to those atoms.", "Electrons between the atoms, as in an electride, count as an atom's unless the density has a maximum there.", "The values leave out spin–orbit coupling."], "structure": {"cell": {"a": 9.195, "b": 4.186, "c": 6.545, "beta": 110.34}, "sites": [["Sc", "4i", 0.3525, 0, 0.2261], ["Pt", "4i", 0.3516, 0, 0.8005], ["Zn", "2a", 0, 0, 0], ["Zn", "4i", 0.1196, 0, 0.4403]], "relaxed_in": "r²SCAN", "starting_structure": "a calculated one from the Alexandria database"}, "values": {"mean_charges_e": {"Sc": 1.64, "Pt": -1.67, "Zn": 0.02}, "charges_of_unlike_sites_e": {"Zn1": 0.24, "Zn2": -0.08}, "mean_basin_volumes_Å3": {"Sc": 11.2, "Pt": 25.0, "Zn": 15.3}}, "ground_state": {"method": "r²SCAN", "program": "our DFT code", "energy_above_hull_meV_per_atom": 32, "magnetic_order": "none"}, "run_times": {"this_property": ["Our DFT code, r²SCAN single point with Bader charges (7 atoms, 810 k-points): 13 s on 16 vCPUs (AMD EPYC)."]}}